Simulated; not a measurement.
{"what": "Modifying a surface, as before an etch: added F, on Si(111), with one F on each top Si atom", "coverage": "8 F atoms in the cell, which is 6.9 per nm², or 8/9 for each (1×1) cell of the unreconstructed face", "series": "The coverage changes, through 2, 4, 6, 8 and 12 in the cell.", "method": "Plane-wave PAW DFT in our DFT code, with a smooth cutoff centred on 570 eV, a Γ-centred 3×3 mesh, a dipole correction, and Gaussian smearing of 0.02 eV, extrapolated to zero. Slabs and gases were relaxed in r²SCAN+rVV10. RPBE, rev-vdW-DF2 and HSE06 are single points on the r²SCAN+rVV10 structures and lattice, and of those only rev-vdW-DF2 has dispersion. The cell keeps the untreated lattice, so a modified layer can be strained. Energies have no zero-point, thermal or spin–orbit terms, and none is a barrier. Each slab's energy had a search for lower electronic states, spin-polarised ones included (a lighter one in HSE06). Each gas is the lowest of a few shapes, in each functional's own lowest spin, which needn't be the measured ground state.", "starting_surface": "F₉H₉Si₅₄, over 115.2 Å². The slab was cut from the bulk crystal, with 3 bilayers and an H-capped back. The lowest bilayer and its H are held. The full, ordered layer is an idealised ending.", "search": "Basin hopping with short anneals, on the learned potentials PET-MAD-XS and PET-MAD-S (1.6), which have no spin, tried 4,978 structures, with the added atoms on the surface, in its bonds and beneath it. From the lowest, 400 more were tried on another learned potential. The lowest structures at a neighbouring coverage (after a further search) were also tried here, first on a learned potential. The structure shown was missed by this coverage's own search, and found by a further search from a neighbouring coverage's lowest. The surface's own atoms could move, but none was added or lost. A structure didn't count if a molecule had come off, if two like added atoms had bonded, if one lay among the held atoms, or if it stood over 6 Å above the starting top. DFT calculated 21 of them and relaxed 11, with PET-MAD-S choosing the optimiser's steps. The lowest in this cell needn't be the real surface's form, nor one that it can reach.", "known_errors": "This kind's check against measurements passed for structures, and missed for energies and levels. In r²SCAN+rVV10, 25 bond lengths of adatoms on metals, Si and Ge were off by a mean 1.3% (0.03 Å), and the commonest site was right in all 30 layers, though for I on Ni(100) the lowest structure was a rebuilt one, and not the measured overlayer. It overbound H, O, Cl and I on metals by a mean 12% of the bond to the free atom (0.41 eV in 14 cases, against a mark of 8%), and by 28% in the four with a halogen. On those 14, rev-vdW-DF2 erred by 12% and RPBE by 5%. They take the lowest calculated coverage, which can be below the measured one. In r²SCAN+rVV10, eight changes of a work function, ionisation energy or electron affinity were off by a mean 38% (0.51 eV, against a mark of 25%), and 11 of 12 measured signs were right. The largest error was 87% (2.6 eV), for O on diamond, where the search found a rebuilt layer that the real surface needn't have. No binding energy was checked on a semiconductor. Against nine measured enthalpies of reactions among main-group gases, the bare electronic energies were off by a mean 2% (0.16 eV) in r²SCAN+rVV10, 8% in RPBE, 5% in rev-vdW-DF2 and 2% in HSE06. Against four of tungsten's fluorides, which also lack spin–orbit coupling, r²SCAN+rVV10 overbound by a mean 7% (0.9 eV). Removal energies haven't been checked against measurements, and aren't etch rates. They can jump by several eV between coverages, with how well the hole heals. Of about 1,600 whose remaining atoms another calculation also reached, a fifth were over 10% lower with the rest in its lowest known form. RPBE's removal energies can be far below the others'. In one test each on Si, TiN and HfO₂, relaxing the slabs in RPBE at its own volume raised them by 1, 5 and 19% (up to 0.65 eV), which closed under a fifth of that difference. A second search, twice as hard and from another seed, ended over 0.05 eV a cell above or below the first in 3 of 78 plain overlayers, and in 33 of 76 rebuilt layers. Those 33 differed by a median 3% of the mean reaction energy (0.04 eV), and four by over 10%. On the same structures and one k-point, VASP differed from our DFT code by a mean 0.7% in both 173 reaction energies (0.01 eV) and 100 removal energies (0.03 eV). Lower structures can still have been missed. A rebuilt layer's shift of levels depends on the structure that its search ended in, which all the methods share. In 76 such layers a second search moved it by a mean 22% (0.24 eV) in r²SCAN+rVV10, and by up to 2 eV, with a change of sign. It moved 78 plain overlayers' shifts by a mean 4%, and seven of those by 0.05 to 0.5 eV.", "lowest_structure_in_r²SCAN+rVV10": "Back bonds broken in the cell: 7. Added atoms that lie beneath a neighbour: 0. Atoms other than H, N, O, S and halogens that lie over 1.2 Å from the starting places that they best match: 3 Si (up to 4.6 Å; 2 lifted by over 1.5 Å, and at most 2.3). New bonds among the surface's own atoms: 3 Si–Si.", "reaction_energies_eV (negative is downhill)": [{"reaction": "1/2 F₂(g) → F(surface)", "mean_from_the_starting_surface": {"r²SCAN+rVV10": -3.96, "RPBE": -3.43, "rev-vdW-DF2": -3.73, "HSE06": -3.77}, "methods_on_its_sign": "they agree", "mean_from_6_to_8_in_the_cell": {"r²SCAN+rVV10": -4.07, "RPBE": -3.44, "rev-vdW-DF2": -3.8, "HSE06": -3.86}}, {"reaction": "F(g) → F(surface)", "mean_from_the_starting_surface": {"r²SCAN+rVV10": -4.82, "RPBE": -4.41, "rev-vdW-DF2": -4.91, "HSE06": -4.55}, "methods_on_its_sign": "they agree"}, {"reaction": "HF(g) → F(surface) + 1/2 H₂(g)", "mean_from_the_starting_surface": {"r²SCAN+rVV10": -1.15, "RPBE": -0.73, "rev-vdW-DF2": -1.02, "HSE06": -0.87}, "methods_on_its_sign": "they agree"}], "taking_off_an_atom": {"about": "The energy to take one atom of the surface into the gas, alone or with ligands from within 5 Å. PET-MAD-S ranked up to 12 unlike atoms that have enough within that reach, mostly with only their own and the nearest others, and DFT relaxed what the easiest of those left behind. That had no further search, so each value is an upper bound on its reaction's energy in this cell. A lone atom was taken from a modified site. Bonds and moves are net changes, since a like atom can drop into the hole. Only these products were tried.", "from_this_surface": [{"leaves_as": "SiF₃(g)", "its_unpaired_electrons_in_r²SCAN+rVV10": 1, "energy_eV": {"r²SCAN+rVV10": 2.67, "RPBE": 1.49, "rev-vdW-DF2": 2.48, "HSE06": 2.18}, "methods_on_the_sign": "they agree", "bonds_cut": {"Si–Si": 1}, "its_ligands": "It had 3 of its 3 ligands already.", "atoms_tried": 7, "largest_move_of_the_rest_Å": 1.74}, {"leaves_as": "SiF₂(g)", "its_unpaired_electrons_in_r²SCAN+rVV10": 0, "energy_eV": {"r²SCAN+rVV10": 2.24, "RPBE": 1.02, "rev-vdW-DF2": 1.74, "HSE06": 1.67}, "methods_on_the_sign": "they agree", "bonds_cut": {"Si–Si": 1, "Si–F": 1}, "net_bonds_gained_by_the_rest": {"Si–F": 1}, "its_ligands": "It had 2 of its 2 ligands already.", "atoms_tried": 7, "largest_move_of_the_rest_Å": 1.94}, {"leaves_as": "SiF₄(g)", "its_unpaired_electrons_in_r²SCAN+rVV10": 0, "energy_eV": {"r²SCAN+rVV10": 1.06, "RPBE": -0.47, "rev-vdW-DF2": 0.69, "HSE06": 0.39}, "methods_on_the_sign": "they disagree, though the two with dispersion agree", "bonds_cut": {"Si–Si": 1, "Si–F": 1}, "its_ligands": "It had 3 of its 4 ligands, and took 1 from other atoms.", "atoms_tried": 7, "largest_move_of_the_rest_Å": 0.65, "with_the_rest_in_its_lowest_known_form": {"about": "Another calculation reached a lower structure of the remaining atoms, by taking SiF₂ off the surface with added F (6 in the cell). Getting there from this one may take several hops, which weren't calculated.", "energy_eV": {"r²SCAN+rVV10": 0.19, "RPBE": -0.72, "rev-vdW-DF2": 0.04, "HSE06": -0.36}}}], "from_the_starting_surface": [{"leaves_as": "SiF(g)", "its_unpaired_electrons_in_r²SCAN+rVV10": 1, "energy_eV": {"r²SCAN+rVV10": 6.09, "RPBE": 4.98, "rev-vdW-DF2": 5.43, "HSE06": 6.03}, "methods_on_the_sign": "they agree", "bonds_cut": {"Si–Si": 3}, "its_ligands": "It had 1 of its 1 ligand already.", "atoms_tried": 2, "largest_move_of_the_rest_Å": 0.16, "doubts": ["Some of these results are doubtful; see the notes after them."], "notes_on_the_results": {"doubts": ["It has little or no gap in r²SCAN+rVV10, and the mesh was chosen for a slab with one."]}}]}, "the_modified_layer": {"about": "All in r²SCAN+rVV10, as means over each group. For the surface's own atoms, two numbers are the values before and after the modification. Bonds are judged by distance. A back bond joins two of the starting surface's atoms, other than H and terminal groups, and counts as broken once it's 25% longer or another atom has gone into it. ICOHP (more negative for a stronger covalent bond, and not a bond energy) and the bond order ICOBI come from our DFT code's own, still provisional projection, and compare only between bonds of the same elements. Bader's charges are left out where their basins are in doubt. Löwdin's depend on the projection, and show only trends.", "added_atoms": [{"atoms": "8 F, bonded to 1 Si", "height_over_those_Å": 0.41, "Bader_charge_e": -0.87, "Löwdin_charge_e": -0.46, "F–Si": {"length_Å": 1.597, "range_Å": [1.57, 1.64], "ICOHP_eV": -8.33, "ICOBI": 0.65}}], "lowest_and_highest_added_atom_over_the_starting_top_Å": [-1.97, 1.34], "mean_distance_to_the_nearest_like_added_atom_Å": {"F": 2.76}, "the_surface's_atoms": [{"atoms": "3 Si, bonded to 1 F of the added atoms", "rise_Å": 0.04, "Bader_charge_e": [0.29, 0.98], "change_of_Löwdin_charge_e": 0.62, "back_bonds_an_atom": {"before": 3.7, "kept": 2.7, "broken": 1.0}, "kept_back_bonds": {"to": "Si", "length_Å": [2.347, 2.358], "ICOHP_eV": [-5.65, -5.72], "ICOBI": [0.902, 0.887]}}, {"atoms": "1 lifted Si, bonded to 1 F of the added atoms", "rise_Å": 2.34, "Bader_charge_e": [0.88, 2.48], "change_of_Löwdin_charge_e": 1.01, "back_bonds_an_atom": {"before": 3.0, "kept": 0.0, "broken": 3.0, "new": {"Si": 1.0}}}, {"atoms": "1 Si, bonded to 2 F of the added atoms", "rise_Å": 1.29, "Bader_charge_e": [0.88, 2.43], "change_of_Löwdin_charge_e": 0.98, "back_bonds_an_atom": {"before": 3.0, "kept": 1.0, "broken": 2.0}, "kept_back_bonds": {"to": "Si", "length_Å": [2.345, 2.333], "ICOHP_eV": [-5.69, -6.03], "ICOBI": [0.895, 0.853]}}, {"atoms": "1 lifted Si, bonded to 2 F of the added atoms", "rise_Å": 2.17, "Bader_charge_e": [0.0, 2.51], "change_of_Löwdin_charge_e": 1.82, "back_bonds_an_atom": {"before": 4.0, "kept": 1.0, "broken": 3.0}, "kept_back_bonds": {"to": "Si", "length_Å": [2.345, 2.341], "ICOHP_eV": [-5.69, -6.06], "ICOBI": [0.895, 0.855]}}], "broken_back_bonds_in_the_cell": 7}, "levels_eV": {"about": "The edges are the highest filled and lowest empty levels on the mesh, from the vacuum over the top face. The whole slab's are often states of its untreated back, so the upper half's take only levels with a third or more of their weight above about the starting slab's middle, and can jump by 1 eV or more as a level crosses that share. They are a thin slab's, which may be surface states, and aren't the bulk's ionisation energy or electron affinity.", "edges": {"r²SCAN+rVV10": {"before": {"whole_slab": [-6.69, -5.53], "upper_half": [-6.68, -5.53]}, "after": {"whole_slab": [-6.79, -5.45], "upper_half": [-6.93, -5.45]}}, "HSE06": {"before": {"whole_slab": [-7.07, -5.47], "upper_half": [-7.07, -5.47]}, "after": {"whole_slab": [-7.17, -5.39], "upper_half": [-7.32, -5.39]}}}, "rise_of_the_vacuum_level_over_the_held_atoms'_potential": {"r²SCAN+rVV10": -0.13, "RPBE": -0.13, "rev-vdW-DF2": -0.12, "HSE06": -0.11}}, "other_structures": {"others_that_r²SCAN+rVV10_relaxed_to_within_0.01_to_0.2_eV_a_cell": 0, "some_with_other_sites_or_bonds (which needn't be the next lowest)": [{"r²SCAN+rVV10_energy_above_this_one_eV_a_cell": 0.41, "added_atoms": "8 F bonded to 1 Si. Broken bonds of the surface's own: 13. New ones: 9."}]}, "structure": {"about": "Relaxed in r²SCAN+rVV10, in Cartesian Å, and without its 36 deepest atoms.", "cell": [[11.531, 0.0, 0.0], [-5.766, 9.986, 0.0], [0.0, 0.0, 30.0]], "added": ["F 4.99 9.60 13.47", "F 0.36 5.06 12.68", "F 7.25 6.47 12.49", "F 5.51 4.66 12.12", "F 1.86 3.11 12.07", "F -0.29 3.12 10.63", "F 7.37 4.96 10.23", "F 3.60 3.67 10.16"], "others": ["F 8.50 0.81 13.58", "F -0.88 2.12 13.21", "Si 9.90 0.78 12.87", "F 4.82 7.02 12.84", "F 2.88 5.37 12.41", "F 8.78 4.04 12.19", "F 5.86 1.15 12.18", "F 1.95 0.53 12.11", "F -1.86 7.80 12.04", "F 1.78 7.88 12.02", "Si 5.80 6.19 11.93", "Si 1.61 4.65 11.82", "Si 8.70 4.12 10.62", "Si 5.86 1.26 10.59", "Si 9.68 0.56 10.54", "Si 1.97 0.74 10.53", "Si -1.89 7.74 10.44", "Si 1.70 7.75 10.41", "Si 7.97 2.02 9.81", "Si 3.83 2.10 9.78", "Si 0.00 1.75 9.77", "Si 5.68 7.05 9.75", "Si 1.09 5.59 9.74", "Si -0.08 9.07 9.70", "Si -1.30 5.62 9.65", "Si -3.94 8.54 9.63", "Si 3.79 8.44 9.61", "Si 5.74 5.75 7.60", "Si 1.87 5.49 7.48", "Si 7.72 2.24 7.46", "Si 0.01 2.16 7.44", "Si 3.88 2.20 7.42", "Si -1.89 5.56 7.38", "Si 0.00 8.89 7.37", "Si -3.81 8.87 7.33", "Si 3.77 8.86 7.32"]}, "run_times": ["r²SCAN+rVV10 relaxation of the starting surface in our DFT code, with other functionals' single points (72 atoms): 404 s on 16 vCPUs (AMD EPYC).", "r²SCAN+rVV10 relaxations of a gas in our DFT code, with other functionals' single points, 8 runs (1 to 5 atoms): 29 to 1,851 s each on 8 vCPUs (AMD EPYC).", "relaxations with the treatment undone, on the learned potential PET-MAD-S (1.6): 26 s on 16 vCPUs (AMD EPYC).", "r²SCAN+rVV10 relaxations of the surfaces that products leave behind, in our DFT code, with other functionals' single points, 2 runs (70 to 76 atoms): 3,993 to 6,643 s each on 16 vCPUs (Intel Xeon).", "HSE06 single points in our DFT code, from r²SCAN+rVV10's states, 2 runs (70 to 80 atoms): 51 to 83 s each on one H100.", "a look for atoms to remove, on the learned potential PET-MAD-S (1.6), 2 runs: 28 to 61 s each on 16 vCPUs (Intel Xeon).", "basin hopping on the learned potentials PET-MAD-XS and PET-MAD-S (1.6), 3 runs (80 atoms): 1,061 to 1,334 s each on 16 vCPUs (AMD EPYC, Intel Xeon).", "random changes to structures, with no calculation, 2 runs: 7 s each on 4 vCPUs (Intel Xeon).", "relaxations with a learned potential, and not DFT, 3 runs (80 atoms): 2 to 36 s each on one shared H100.", "r²SCAN+rVV10 relaxations of a coverage's candidates in our DFT code, with other functionals' single points, 2 runs (80 atoms): 432 to 1,808 s each on 16 vCPUs (AMD EPYC)."]}